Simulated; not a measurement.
{"formula": "RhP2", "space_group": "P2_1/c", "property": "Seebeck coefficient against doping and temperature", "of": {"carriers": "holes"}, "method": {"name": "Boltzmann equation at a constant relaxation time, on HSE06's bands with spin–orbit coupling, as our own script fitted them to its levels and r²SCAN's", "program": "The DFT code and BoltzTraP2 26.3.1", "known_error": "In our tests on 16 doped crystals with gaps under 1 eV in r²SCAN, it missed 66 measured coefficients by 20 μV/K in the median, and nine in ten by under 70."}, "notes": ["BoltzTraP2 interpolated the bands from 600 k-points that symmetry leaves distinct, and misses further points near the edges by about 2 meV.", "Each mass is that of one parabolic band with as many holes and the same conductivity or Seebeck coefficient. Those are of the holes alone, and count the undoped crystal's own among them.", "The values without an axis are for grains of all orientations side by side. In so low a symmetry the axes are the conductivity's principal ones, which are found anew at each doping and temperature.", "While one sign of carrier conducts, the coefficient depends on how the relaxation time changes with energy, and not on its length. The second set of values has scattering in proportion to the density of states, which in doped crystals missed measurements by more, nearly always falling short, and sometimes had the wrong sign.", "The highest power factor is sought among the dopings of 10¹⁷ to 10²¹ per cm³ that give the coefficient the carriers' own sign, and leave the Fermi level within 0.5 eV of the gap.", "Doping only moves the Fermi level in the static crystal's bands, which is crude at 10²¹ per cm³. Phonon drag and polarons are left out, and whether the crystal can be so doped or so heated isn't calculated."], "caution": "Some of these results are doubtful; see the notes after them.", "values": {"net_doping_per_cm3": [1e+18, 1e+19, 1e+20, 1e+21], "seebeck_coefficient_microvolt_per_K": {"300 K": [523, 326, 148, 47], "600 K": [619, 423, 233, 85], "900 K": [430, 466, 286, 115]}, "seebeck_coefficient_with_scattering_by_density_of_states_microvolt_per_K": {"300 K": [458, 264, 93, 28], "600 K": [552, 356, 170, 52], "900 K": [482, 408, 223, 72]}, "seebeck_coefficient_by_axis_microvolt_per_K": {"best conducting": {"300 K": [514, 318, 145, 44], "600 K": [617, 422, 233, 82], "900 K": [437, 467, 285, 112]}, "second": {"300 K": [512, 315, 131, 46], "600 K": [602, 406, 217, 84], "900 K": [473, 457, 274, 112]}, "third": {"300 K": [574, 377, 182, 53], "600 K": [647, 452, 254, 92], "900 K": [369, 478, 301, 122]}}, "conductivity_over_relaxation_time_1e18_per_ohm_m_s": {"300 K": [0.075, 0.76, 7.8, 68], "600 K": [0.075, 0.75, 7.4, 66], "900 K": [0.2, 0.74, 7.0, 64]}, "conductivity_over_relaxation_time_by_axis_1e18_per_ohm_m_s": {"best conducting": {"300 K": [0.1, 1.0, 10, 88], "600 K": [0.097, 0.96, 9.5, 86], "900 K": [0.25, 0.95, 9.0, 81]}, "second": {"300 K": [0.088, 0.89, 8.5, 58], "600 K": [0.077, 0.77, 7.3, 57], "900 K": [0.18, 0.7, 6.6, 55]}, "third": {"300 K": [0.036, 0.38, 4.8, 57], "600 K": [0.051, 0.51, 5.3, 56], "900 K": [0.16, 0.56, 5.4, 54]}}, "undoped_seebeck_coefficient_microvolt_per_K": {"600 K": 515, "900 K": 355}, "undoped_seebeck_coefficient_with_scattering_by_density_of_states_microvolt_per_K": {"600 K": 676, "900 K": 470}, "undoped_seebeck_coefficient_by_axis_microvolt_per_K": {"best conducting": {"600 K": 529, "900 K": 360}, "second": {"600 K": 606, "900 K": 426}, "third": {"600 K": 377, "900 K": 274}}, "undoped_conductivity_over_relaxation_time_1e18_per_ohm_m_s": {"600 K": 0.0062, "900 K": 0.16}, "undoped_conductivity_over_relaxation_time_by_axis_1e18_per_ohm_m_s": {"best conducting": {"600 K": 0.0079, "900 K": 0.21}, "second": {"600 K": 0.006, "900 K": 0.15}, "third": {"600 K": 0.0047, "900 K": 0.14}}, "undoped_carriers_of_each_sign_per_cm3": {"600 K": 6.8e+16, "900 K": 1.8e+18}, "fermi_level_below_the_valence_band_top_eV": {"300 K": [-0.09, -0.02, 0.06, 0.26], "600 K": [-0.23, -0.11, 0.02, 0.25], "900 K": [-0.34, -0.22, -0.04, 0.23]}, "conductivity_mass_in_electron_masses": {"300 K": [0.37, 0.37, 0.36, 0.42], "600 K": [0.38, 0.38, 0.38, 0.42], "900 K": [0.4, 0.4, 0.4, 0.44]}, "seebeck_mass_in_electron_masses": {"300 K": [1.3, 1.3, 1.3, 1.6], "600 K": [1.3, 1.3, 1.4, 1.5], "900 K": [1.4, 1.4, 1.4, 1.4]}, "highest_power_factor_over_relaxation_time_1e10_W_per_m_K2_s": {"300 K": 17, "600 K": 52, "900 K": 88}, "doping_at_that_power_factor_per_cm3": {"300 K": 2e+20, "600 K": 5e+20, "900 K": 6e+20}, "seebeck_coefficient_at_that_power_factor_microvolt_per_K": {"300 K": 121, "600 K": 122, "900 K": 146}, "gap_of_these_bands_eV": 0.81}, "structure": {"cell": {"a": 5.766, "b": 5.81, "c": 5.858, "beta": 112.47}, "sites": [["Rh", "4e", 0.2278, 0.0016, 0.2105], ["P", "4e", 0.1656, 0.1226, 0.813], ["P", "4e", 0.3398, 0.6198, 0.1335]], "relaxed_in": "r²SCAN", "starting_structure": "a calculated one from the Materials Project"}, "ground_state": {"method": "r²SCAN", "program": "dft", "energy_above_hull_meV_per_atom": 0, "magnetic_order": "none"}, "notes_on_the_results": {"notes": ["The bands are r²SCAN's, corrected by a fit to HSE06's own levels at 40 k-points. Near the edges the fit misses a point that is left out of it by about 6 meV, on average.", "The bands have a gap of 0.81 eV, against a gap of 0.46 eV in r²SCAN with spin–orbit coupling. HSE06 was made self-consistent on a thin k-mesh, which can widen a narrow gap by about 0.05 eV.", "Within 0.3 eV of their top, the valence bands have maxima at the zone-boundary point k = (0.5, 0.5, −0.5) (one valley), at the zone-boundary point k = (0.5, 0.5, −0.5) (one valley, 0.02 eV lower), at the zone-boundary point k = (0.5, 0, 0) (one valley, 0.04 eV lower), at a point near k = (0.5, 0.37, 0) (2 valleys, 0.06 eV lower) and further off at other points. Here k is in the reciprocal axes of the conventional cell. Valleys with a barrier of under 15 meV between them count as one.", "The undoped crystal's own electrons and holes change the coefficient by 10 μV/K or more up to 10¹⁹ per cm³ at 900 K, and the second set's often at heavier doping and lower temperature too. Those values hang on the gap, and on giving electrons and holes the same relaxation time.", "The undoped values hang on the gap, and the coefficient above all on the assumption that electrons and holes have the same relaxation time. At 600 K they hold only for a perfect crystal, since a real one's defects can outnumber so few carriers. At 300 K the gap is too wide for the sums to give them.", "The remaining notes are on the crystal's structure and ground state.", "In r²SCAN, a gap as narrow as this crystal's is often half the real one, or less."]}, "run_times": {"this_property": ["r²SCAN+SOC single point with band energies, 9 runs (12 atoms, 5×5×5 k-mesh): from 14 s (bands at 18 k-points) to 43 s (bands at 129 k-points) on 16 vCPUs (AMD EPYC), summing to 3.8 min.", "Gaussian-process model of a hybrid's correction to the bands, 3 runs: 2 to 3 s each on 4 vCPUs (AMD EPYC), summing to 8 s.", "HSE06+SOC single point with band energies, 2 runs (12 atoms, 3×3×3 k-mesh, light settings): 93 s (bands at 12 k-points) and 1.8 min (bands at 18 k-points) on 16 vCPUs (AMD EPYC).", "BoltzTraP2, band interpolation and Boltzmann transport (12 atoms, 8 bands, 600 irreducible k-points): 10 s on 4 vCPUs (AMD EPYC).", "BoltzTraP2, band interpolation and search for valleys (12 atoms, 8 bands, 600 irreducible k-points): 7 s on 4 vCPUs (AMD EPYC).", "Together these used 1.9 vCPU-hours."]}}